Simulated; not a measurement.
{"formula": "Zr2TiNi4P4", "space_group": "Pm", "property": "electric field gradients and quadrupole couplings", "method": {"name": "r²SCAN", "program": "our DFT code", "known_error": "In our tests on 74 crystals, 83 quadrupole couplings of various elements lay typically 10% from the measured ones, and within 25% four times in five, though small ones can be far off."}, "notes": ["The gradients are for atoms at rest. Vzz is the tensor's principal value of largest size. A coupling is the size of eQVzz/h, for the isotope's tabulated quadrupole moment Q (Stone, IAEA, INDC(NDS)-0833, 2021). A site's number counts its element's sites in the structure's order.", "The gradient at Ni1, Ni2, Ni3 and Ni4 is less sure than the known error says. In our repeats of gradients over 0.3 × 10²¹ V/m² that passed our other checks, our DFT code's and VASP's sizes differed by over a quarter at 17 of 48 sites of Ni and 12 of 44 of Ir, against 4% of all others."], "caution": "Some of these results are doubtful; see the notes after them.", "values": {"sites": {"Zr1": {"Vzz_1e21_V_per_m2": -3.47, "asymmetry": 0.21, "isotope": "91Zr", "quadrupole_coupling_size_MHz": 14.8, "highest_NQR_line_MHz": 4.39}, "Zr2": {"Vzz_1e21_V_per_m2": 5.89, "asymmetry": 0.91, "isotope": "91Zr", "quadrupole_coupling_size_MHz": 25.1, "highest_NQR_line_MHz": 6.73}, "Ti": {"Vzz_1e21_V_per_m2": 1.32, "asymmetry": 0.75, "Vzz_axis": "along b", "isotope": "49Ti", "quadrupole_coupling_size_MHz": 7.86, "highest_NQR_line_MHz": 1.58}, "Ni1": {"Vzz_1e21_V_per_m2": -1.11, "asymmetry": 0.78, "isotope": "61Ni", "quadrupole_coupling_size_MHz": 4.34, "highest_NQR_line_MHz": 2.38}, "Ni2": {"Vzz_1e21_V_per_m2": -1.58, "asymmetry": 0.13, "isotope": "61Ni", "quadrupole_coupling_size_MHz": 6.19, "highest_NQR_line_MHz": 3.1}, "Ni3": {"Vzz_1e21_V_per_m2": 3.55, "asymmetry": 0.09, "isotope": "61Ni", "quadrupole_coupling_size_MHz": 13.9, "highest_NQR_line_MHz": 6.96}, "Ni4": {"Vzz_1e21_V_per_m2": 1.84, "asymmetry": 0.28, "isotope": "61Ni", "quadrupole_coupling_size_MHz": 7.23, "highest_NQR_line_MHz": 3.66}, "P1": {"Vzz_1e21_V_per_m2": 5.61, "asymmetry": 0.82}, "P2": {"Vzz_1e21_V_per_m2": 0.52, "asymmetry": 0.94}, "P3": {"Vzz_1e21_V_per_m2": 2.05, "asymmetry": 0.52}, "P4": {"Vzz_1e21_V_per_m2": 4.58, "asymmetry": 0.12}}}, "structure": {"cell": {"a": 6.128, "b": 3.651, "c": 6.962, "beta": 90.78}, "sites": [["Zr", "1a", 0, 0, 0], ["Zr", "1b", 0.0525, 0.5, 0.6259], ["Ti", "1a", 0.5048, 0, 0.1435], ["Ni", "1a", 0.3896, 0, 0.7521], ["Ni", "1a", 0.8874, 0, 0.3743], ["Ni", "1b", 0.1721, 0.5, 0.2559], ["Ni", "1b", 0.6668, 0.5, 0.8708], ["P", "1a", 0.2845, 0, 0.4303], ["P", "1a", 0.7476, 0, 0.6832], ["P", "1b", 0.3074, 0.5, 0.9431], ["P", "1b", 0.78, 0.5, 0.2051]], "relaxed_in": "r²SCAN", "starting_structure": "a calculated one from the Open Quantum Materials Database"}, "ground_state": {"method": "r²SCAN", "program": "our DFT code", "energy_above_hull_meV_per_atom": 94, "magnetic_order": "none"}, "notes_on_the_results": {"notes": ["At Zr1, Zr2, Ni1, Ni2, Ni3, Ni4, P1, P2, P3 and P4, a coarser mesh of k-points may change the gradient by up to a quarter, or by 0.04 × 10²¹ V/m² where it is small.", "Where the asymmetry is near 1, Vzz's sign and axis say little."]}, "run_times": {"this_property": ["Our DFT code, r²SCAN single point with electric field gradients, 2 runs (11 atoms): 20 s (560 k-points) and 52 s (1,200 k-points) on 16 vCPUs (Intel Xeon)."]}}